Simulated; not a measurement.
{"formula": "Zr12ZnIn3", "space_group": "P4/mmm", "property": "relaxed structure and formation energy", "method": {"name": "r²SCAN", "program": "dft", "known_error": "On alloys and other crystals with few anions or none in our tests, it missed measured formation enthalpies by 0.05 eV per atom and volumes by 1.5% on average. Its competing phases and elements may have used any of our builds. Put on one zero, their energies agreed within 0.13 meV per atom in nine of ten, but about one magnetic run in fifty ended in another state."}, "notes": ["A learned potential took the relaxation's first steps, and DFT finished it. No distortion of lower symmetry was looked for, except any that an order of spins or orbitals brings, so the crystal may be unstable against one.", "The hull is built from a list of measured and predicted phases of these elements, in the same method. Most of those were relaxed by a learned potential and then loosely by DFT, which in a few left the potential's cell as it was.", "In our tests the cohesive energies of 22 transition metals missed by 0.4 eV per atom on average, and a compound carries its elements' errors in proportion.", "The states at the Fermi level are averaged over about 0.1 eV.", "A label such as Zr1 counts that element's sites, in the structure's order.", "The formation energy is relative to ω-Zr (lower in r²SCAN than its usual form), hcp Zn and tetragonal In.", "Our list of phases has no other structure of this formula, so none was compared."], "values": {"formation_energy_eV_per_atom": -0.254, "energy_above_hull_meV_per_atom": 10, "cohesive_energy_eV_per_atom": 5.06, "band_gap_eV": 0.0, "states_at_fermi_level_per_eV_per_atom": 0.86, "unenhanced_sommerfeld_coefficient_mJ_per_K2_per_mol_of_atoms": 2.02, "density_g_per_cm3": 7.16, "volume_Å3_per_atom": 21.82, "magnetic_order": "none", "dimensions_of_bonding": 3, "is_polar": false, "nearest_neighbours_Å": {"Zr–Zn": 3.07, "Zr–Zr": 3.07, "Zr–In": 3.14}, "neighbours": {"Zr1": "8 Zr at 3.07 Å and 4 Zn at 3.14 Å [cuboctahedron]", "Zr2, Zr3 and Zr5": "4 In at 3.14 to 3.16 Å and 8 Zr at 3.14 to 3.16 Å [cuboctahedron]", "Zr4": "8 Zr (2 at 3.07, 4 at 3.14 and 2 at 3.16 Å), 2 Zn at 3.07 Å and 2 In at 3.15 Å [cuboctahedron]", "Zn": "12 Zr (8 at 3.07 and 4 at 3.14 Å) [cuboctahedron]", "In1 and In2": "12 Zr at 3.14 to 3.16 Å [cuboctahedron]"}, "lowest_mixture_of_other_formulas": [{"formula": "Zr3In", "space_group": "Pm-3m", "share_of_atoms": 0.75, "formation_energy_eV_per_atom": -0.298, "structure_is_from": "the Materials Project"}, {"formula": "ZrZn", "space_group": "Pm-3m", "share_of_atoms": 0.125, "formation_energy_eV_per_atom": -0.322, "structure_is_from": "the Materials Project"}, {"formula": "Zr", "share_of_atoms": 0.125}], "energy_above_that_mixture_meV_per_atom": 10}, "structure": {"cell": {"a": 4.439, "c": 17.714}, "sites": [["Zr", "1a", 0, 0, 0], ["Zr", "1b", 0, 0, 0.5], ["Zr", "2g", 0, 0, 0.2463], ["Zr", "4i", 0, 0.5, 0.1196], ["Zr", "4i", 0, 0.5, 0.3734], ["Zn", "1c", 0.5, 0.5, 0], ["In", "1d", 0.5, 0.5, 0.5], ["In", "2h", 0.5, 0.5, 0.2461]], "relaxed_in": "r²SCAN", "before_relaxation": {"source": "a calculated one from the Alexandria database", "space_group": "P4/mmm", "cell": {"a": 4.452, "c": 17.748}, "sites": [["Zr", "1a", 0, 0, 0], ["Zr", "1b", 0, 0, 0.5], ["Zr", "2g", 0, 0, 0.2465], ["Zr", "4i", 0, 0.5, 0.1198], ["Zr", "4i", 0, 0.5, 0.3735], ["Zn", "1c", 0.5, 0.5, 0], ["In", "1d", 0.5, 0.5, 0.5], ["In", "2h", 0.5, 0.5, 0.2462]]}}, "notes_on_the_results": {"notes": ["The relaxed crystal is itself among the listed phases, one from Alexandria.", "No lower state came from starting with parallel or opposed spins."]}, "run_times": {"relaxation_and_ground_state": ["The learned potential PET-MAD, first guess at the structure, which DFT may not use (16 atoms): 13 s on 4 vCPUs (AMD EPYC).", "r²SCAN single point, 21 runs (16 atoms): from 15 s (98 k-points, light settings) to 54 s (98 k-points, spin-polarised, light settings) on 4 vCPUs, summing to 11 min.", "r²SCAN single point, 3 runs (16 atoms): from 15 s (98 k-points, spin-polarised, light settings) to 23 s (676 k-points) on 16 vCPUs (AMD EPYC), summing to 53 s.", "r²SCAN relaxation (16 atoms, 144 k-points, 4 steps): 11 s on 16 vCPUs (AMD EPYC).", "r²SCAN single point with band energies (16 atoms, 243 k-points, bands at 100 k-points): 17 s on 16 vCPUs (AMD EPYC).", "Together these used 66 vCPU-minutes."]}}